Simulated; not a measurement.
{"what": "Modifying a surface, as before an etch: added Br, on bare Cu(100)", "coverage": "16 Br atoms in the cell, which is 15.8 per nm², or 1 for each (1×1) cell of the unreconstructed face", "series": "The coverage changes, through 1, 4, 8, 12 and 16 in the cell.", "method": "Plane-wave PAW DFT in our DFT code, with a smooth cutoff centred on 570 eV, a Γ-centred 3×3 mesh, a dipole correction, and Gaussian smearing of 0.2 eV, extrapolated to zero. Slabs and gases were relaxed in r²SCAN+rVV10. RPBE and rev-vdW-DF2 are single points on the r²SCAN+rVV10 structures and lattice, and of those only rev-vdW-DF2 has dispersion. The cell keeps the untreated lattice, so a modified layer can be strained. Energies have no zero-point, thermal or spin–orbit terms, and none is a barrier. Each slab's energy had a search for lower electronic states, spin-polarised ones included. Each gas is the lowest of a few shapes, in each functional's own lowest spin, which needn't be the measured ground state.", "starting_surface": "Cu₈₀, over 101.4 Å². The slab was cut from the bulk crystal, with 5 atomic layers. The lowest 2 are held at the bulk's places.", "search": "Basin hopping with short anneals, on the learned potentials PET-MAD-XS and PET-MAD-S (1.6), which have no spin, tried 30,708 structures, with the added atoms on the surface, in its bonds and beneath it. From the lowest, 400 more were tried on another learned potential. In at least one round the lowest there didn't count, as part of its layer had come off or stood too high. The lowest structures on like materials, at a lower coverage (repeated at other sites) and with other added elements were also tried here, first on a learned potential. The surface's own atoms could move, but none was added or lost. A structure didn't count if a molecule had come off, if two like added atoms had bonded, if one lay among the held atoms, or if it stood over 6 Å above the starting top. DFT calculated 20 of them and relaxed 8, with PET-MAD-S choosing the optimiser's steps. DFT ranked them without spin, apart from the few that had a search for lower states, and then tried 19 of the others again with spin. The lowest in this cell needn't be the real surface's form, nor one that it can reach.", "known_errors": "This kind's check against measurements passed for structures, and missed for energies and levels. In r²SCAN+rVV10, 25 bond lengths of adatoms on metals, Si and Ge were off by a mean 1.3% (0.03 Å), and the commonest site was right in all 30 layers, though for I on Ni(100) the lowest structure was a rebuilt one, and not the measured overlayer. It overbound H, O, Cl and I on metals by a mean 12% of the bond to the free atom (0.41 eV in 14 cases, against a mark of 8%), and by 28% in the four with a halogen. On those 14, rev-vdW-DF2 erred by 12% and RPBE by 5%. They take the lowest calculated coverage, which can be below the measured one. In r²SCAN+rVV10, eight changes of a work function, ionisation energy or electron affinity were off by a mean 38% (0.51 eV, against a mark of 25%), and 11 of 12 measured signs were right. The largest error was 87% (2.6 eV), for O on diamond, where the search found a rebuilt layer that the real surface needn't have. Against nine measured enthalpies of reactions among main-group gases, the bare electronic energies were off by a mean 2% (0.16 eV) in r²SCAN+rVV10, 8% in RPBE, 5% in rev-vdW-DF2 and 2% in HSE06. Against four of tungsten's fluorides, which also lack spin–orbit coupling, r²SCAN+rVV10 overbound by a mean 7% (0.9 eV). Removal energies haven't been checked against measurements, and aren't etch rates. They can jump by several eV between coverages, with how well the hole heals. Of about 1,600 whose remaining atoms another calculation also reached, a fifth were over 10% lower with the rest in its lowest known form. RPBE's removal energies can be far below the others'. In one test each on Si, TiN and HfO₂, relaxing the slabs in RPBE at its own volume raised them by 1, 5 and 19% (up to 0.65 eV), which closed under a fifth of that difference. A second search, twice as hard and from another seed, ended over 0.05 eV a cell above or below the first in 3 of 78 plain overlayers, and in 33 of 76 rebuilt layers. Those 33 differed by a median 3% of the mean reaction energy (0.04 eV), and four by over 10%. On the same structures and one k-point, VASP differed from our DFT code by a mean 0.7% in both 173 reaction energies (0.01 eV) and 100 removal energies (0.03 eV). Lower structures can still have been missed. A rebuilt layer's shift of levels depends on the structure that its search ended in, which all the methods share. In 76 such layers a second search moved it by a mean 22% (0.24 eV) in r²SCAN+rVV10, and by up to 2 eV, with a change of sign. It moved 78 plain overlayers' shifts by a mean 4%, and seven of those by 0.05 to 0.5 eV.", "lowest_structure_in_r²SCAN+rVV10": "Back bonds broken in the cell: 56. Added atoms that lie beneath a neighbour: 6. Atoms other than H, N, O, S and halogens that lie over 1.2 Å from the starting places that they best match: 8 Cu (up to 5.9 Å; 8 lifted by over 1.5 Å, and at most 4.4). With so many moved, another matching of the atoms could give far fewer broken and new bonds.", "reaction_energies_eV (negative is downhill)": [{"reaction": "1/2 Br₂(g) → Br(surface)", "mean_from_the_starting_surface": {"r²SCAN+rVV10": -1.4, "RPBE": -0.79, "rev-vdW-DF2": -1.18}, "methods_on_its_sign": "they agree", "mean_from_12_to_16_in_the_cell": {"r²SCAN+rVV10": -0.76, "RPBE": -0.28, "rev-vdW-DF2": -0.67}}, {"reaction": "Br(g) → Br(surface)", "mean_from_the_starting_surface": {"r²SCAN+rVV10": -2.57, "RPBE": -1.9, "rev-vdW-DF2": -2.43}, "methods_on_its_sign": "they agree"}, {"reaction": "HBr(g) → Br(surface) + 1/2 H₂(g)", "mean_from_the_starting_surface": {"r²SCAN+rVV10": -0.87, "RPBE": -0.31, "rev-vdW-DF2": -0.74}, "methods_on_its_sign": "they agree"}], "taking_off_an_atom": {"about": "The energy to take one atom of the surface into the gas, alone or with ligands from within 5 Å. PET-MAD-S ranked up to 12 unlike atoms that have enough within that reach, mostly with only their own and the nearest others, and DFT relaxed what the easiest of those left behind. That had no further search, so each value is an upper bound on its reaction's energy in this cell. A lone atom was taken from a modified site. Bonds and moves are net changes, since a like atom can drop into the hole. Only these products were tried.", "from_this_surface": [{"leaves_as": "Cu(g)", "its_unpaired_electrons_in_r²SCAN+rVV10": 1, "energy_eV": {"r²SCAN+rVV10": 4.09, "RPBE": 2.87, "rev-vdW-DF2": 3.51}, "methods_on_the_sign": "they agree", "bonds_cut": {"Cu–Br": 4}, "atoms_tried": 6, "largest_move_of_the_rest_Å": 0.29}, {"leaves_as": "CuBr(g)", "its_unpaired_electrons_in_r²SCAN+rVV10": 0, "energy_eV": {"r²SCAN+rVV10": 2.88, "RPBE": 1.2, "rev-vdW-DF2": 2.39}, "methods_on_the_sign": "they agree", "bonds_cut": {"Cu–Br": 5}, "net_bonds_gained_by_the_rest": {"Cu–Cu": 3, "Cu–Br": 1}, "its_ligands": "It had 1 of its 1 ligand already.", "atoms_tried": 6, "largest_move_of_the_rest_Å": 1.48}, {"leaves_as": "CuBr₂(g)", "its_unpaired_electrons_in_r²SCAN+rVV10": 1, "energy_eV": {"r²SCAN+rVV10": 2.6, "RPBE": 0.67, "rev-vdW-DF2": 2.2}, "methods_on_the_sign": "they agree", "bonds_cut": {"Cu–Br": 6}, "net_bonds_gained_by_the_rest": {"Cu–Cu": 5, "Cu–Br": 1}, "its_ligands": "It had 2 of its 2 ligands already.", "atoms_tried": 6, "largest_move_of_the_rest_Å": 1.45}], "from_the_starting_surface": [{"leaves_as": "Cu(g)", "its_unpaired_electrons_in_r²SCAN+rVV10": 1, "energy_eV": {"r²SCAN+rVV10": 4.73, "RPBE": 3.5, "rev-vdW-DF2": 4.13}, "methods_on_the_sign": "they agree", "bonds_cut": {"Cu–Cu": 8}, "atoms_tried": 1, "largest_move_of_the_rest_Å": 0.03}]}, "the_modified_layer": {"about": "All in r²SCAN+rVV10, as means over each group. For the surface's own atoms, two numbers are the values before and after the modification. Bonds are judged by distance. A back bond joins two of the starting surface's atoms, other than H and terminal groups, and counts as broken once it's 25% longer or another atom has gone into it. ICOHP (more negative for a stronger covalent bond, and not a bond energy) and the bond order ICOBI come from our DFT code's own, still provisional projection, and compare only between bonds of the same elements. Bader's charges are left out where their basins are in doubt. Löwdin's depend on the projection, and show only trends.", "added_atoms": [{"atoms": "10 Br, bonded to 3 Cu", "height_over_those_Å": 0.94, "Bader_charge_e": -0.48, "Löwdin_charge_e": -0.43, "Br–Cu": {"length_Å": 2.441, "range_Å": [2.34, 2.73], "ICOHP_eV": -1.5, "ICOBI": 0.22}}, {"atoms": "2 Br, bonded to 3 Cu, with at least one of those over 0.6 Å above it", "height_over_those_Å": 0.14, "Bader_charge_e": -0.48, "Löwdin_charge_e": -0.45, "Br–Cu": {"length_Å": 2.448, "ICOHP_eV": -1.41, "ICOBI": 0.2}}, {"atoms": "2 Br, bonded to 4 Cu, with at least one of those over 0.6 Å above it", "height_over_those_Å": -0.18, "Bader_charge_e": -0.51, "Löwdin_charge_e": -0.46, "Br–Cu": {"length_Å": 2.528, "range_Å": [2.43, 2.66], "ICOHP_eV": -1.16, "ICOBI": 0.16}}, {"atoms": "2 Br, bonded to 5 Cu, with at least one of those over 0.6 Å above it", "height_over_those_Å": 0.95, "Bader_charge_e": -0.49, "Löwdin_charge_e": -0.44, "Br–Cu": {"length_Å": 2.597, "range_Å": [2.52, 2.69], "ICOHP_eV": -0.86, "ICOBI": 0.12}}], "lowest_and_highest_added_atom_over_the_starting_top_Å": [0.26, 5.28], "mean_distance_to_the_nearest_like_added_atom_Å": {"Br": 3.55}, "the_surface's_atoms": [{"atoms": "6 Cu, bonded to 1 Br of the added atoms", "rise_Å": 0.0, "Bader_charge_e": [0.02, 0.1], "change_of_Löwdin_charge_e": 0.07, "back_bonds_an_atom": {"before": 12.0, "kept": 9.3, "broken": 2.7}, "kept_back_bonds": {"to": "Cu", "length_Å": [2.515, 2.526], "ICOHP_eV": [-0.82, -0.84], "ICOBI": [0.103, 0.114]}}, {"atoms": "8 Cu, bonded to 2 Br of the added atoms", "rise_Å": 0.01, "Bader_charge_e": [-0.02, 0.27], "change_of_Löwdin_charge_e": 0.25, "back_bonds_an_atom": {"before": 8.0, "kept": 6.0, "broken": 2.0}, "kept_back_bonds": {"to": "Cu", "length_Å": [2.493, 2.54], "ICOHP_eV": [-0.85, -0.82], "ICOBI": [0.121, 0.131]}}, {"atoms": "8 lifted Cu, bonded to 4 Br of the added atoms", "rise_Å": 3.96, "Bader_charge_e": [-0.02, 0.59], "change_of_Löwdin_charge_e": 0.51, "back_bonds_an_atom": {"before": 8.0, "kept": 0.0, "broken": 8.0}}], "broken_back_bonds_in_the_cell": 56}, "levels_eV": {"work_function_before_and_after": {"r²SCAN+rVV10": [4.59, 5.56], "RPBE": [4.34, 5.23], "rev-vdW-DF2": [4.76, 5.57]}, "its_change": {"r²SCAN+rVV10": 0.96, "RPBE": 0.89, "rev-vdW-DF2": 0.81}}, "other_structures": {"others_that_r²SCAN+rVV10_relaxed_to_within_0.01_to_0.2_eV_a_cell": 4, "some_with_other_sites_or_bonds (which needn't be the next lowest)": [{"r²SCAN+rVV10_energy_above_this_one_eV_a_cell": 0.17, "added_atoms": "4 Br bonded to 2 Cu; 4 Br bonded to 3 Cu; 4 Br bonded to 3 Cu, with at least one of those over 0.6 Å above it; 4 Br bonded to 4 Cu, with at least one of those over 0.6 Å above it. Broken bonds of the surface's own: 56."}]}, "structure": {"about": "Relaxed in r²SCAN+rVV10, in Cartesian Å, and without its 32 deepest atoms.", "cell": [[10.07, 0.0, 0.0], [0.0, 10.07, 0.0], [0.0, 0.0, 27.0]], "added": ["Br 8.98 8.62 14.37", "Br 3.96 3.57 14.34", "Br 0.12 4.84 13.88", "Br 7.71 2.42 13.88", "Br 5.16 9.87 13.87", "Br 2.68 7.45 13.87", "Br 1.45 1.01 12.80", "Br 6.51 6.06 12.79", "Br 7.63 10.00 10.92", "Br 2.59 4.97 10.92", "Br 5.04 2.45 10.86", "Br 0.01 7.49 10.85", "Br 9.24 3.36 10.46", "Br 4.20 8.39 10.45", "Br 1.67 0.82 9.35", "Br 6.70 5.85 9.35"], "others": ["Cu 7.48 0.11 13.46", "Cu 2.44 5.13 13.46", "Cu 3.80 1.55 13.03", "Cu 8.87 6.63 13.00", "Cu 0.87 8.72 12.95", "Cu 5.92 3.71 12.91", "Cu 9.83 2.72 12.76", "Cu 4.81 7.75 12.75", "Cu 3.83 3.72 9.11", "Cu 8.86 8.76 9.11", "Cu 8.83 1.37 9.10", "Cu 6.18 8.80 9.10", "Cu 1.15 3.76 9.10", "Cu 3.79 6.41 9.10", "Cu 6.24 1.32 9.08", "Cu 1.21 6.35 9.07", "Cu 7.57 10.06 7.41", "Cu 2.53 5.02 7.41", "Cu 0.01 0.01 7.38", "Cu 5.04 5.05 7.38", "Cu 7.54 7.54 7.38", "Cu 2.50 2.51 7.38", "Cu 10.06 7.56 7.33", "Cu 5.03 2.52 7.33", "Cu 2.58 10.01 7.32", "Cu 7.61 4.98 7.32", "Cu 5.06 0.03 7.30", "Cu 0.03 5.06 7.30", "Cu 7.53 2.49 7.30", "Cu 2.49 7.53 7.30", "Cu 4.98 7.60 7.29", "Cu 10.02 2.57 7.29", "Cu 8.81 8.81 5.60", "Cu 3.78 3.77 5.60", "Cu 3.79 6.28 5.57", "Cu 8.82 1.24 5.57", "Cu 6.31 8.80 5.57", "Cu 1.27 3.77 5.57", "Cu 6.30 6.29 5.57", "Cu 1.25 8.82 5.57", "Cu 1.26 1.26 5.57", "Cu 8.80 6.30 5.57", "Cu 3.77 1.26 5.57", "Cu 6.29 3.79 5.56", "Cu 3.76 8.83 5.55", "Cu 8.80 3.79 5.55", "Cu 1.26 6.29 5.55", "Cu 6.29 1.26 5.55"]}, "run_times": ["r²SCAN+rVV10 relaxation of the starting surface in our DFT code, with other functionals' single points (80 atoms): 1,246 s on 16 vCPUs (AMD EPYC).", "r²SCAN+rVV10 relaxations of a gas in our DFT code, with other functionals' single points, 7 runs (1 to 3 atoms): 29 to 1,428 s each on 8 vCPUs (AMD EPYC, Intel Xeon).", "relaxations with the treatment undone, on the learned potential PET-MAD-S (1.6): 137 s on 32 vCPUs (Intel Xeon).", "r²SCAN+rVV10 relaxations of the surfaces that products leave behind, in our DFT code, with other functionals' single points, 2 runs (79 to 95 atoms): 640 to 4,846 s each on 32 vCPUs (AMD EPYC, Intel Xeon).", "basin hopping on the learned potentials PET-MAD-XS and PET-MAD-S (1.6), 2 runs (96 atoms): 2,778 to 2,917 s each on 16 vCPUs (AMD EPYC, Intel Xeon).", "random changes to structures, with no calculation, 2 runs: 6 to 8 s each on 4 vCPUs (AMD EPYC).", "relaxations with a learned potential, and not DFT, 6 runs (96 atoms): 2 to 22 s each on one shared H100.", "r²SCAN+rVV10 relaxations of a coverage's candidates in our DFT code, with other functionals' single points, 2 runs (96 atoms): 2,846 to 6,356 s each on 32 vCPUs (AMD EPYC, Intel Xeon)."]}